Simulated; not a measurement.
{"formula": "Sr3Te2S", "space_group": "I4/mmm", "property": "point defect", "of": {"defect": "Li on Sr's site", "site": ["Sr", "2a", 0, 0, 0]}, "method": {"name": "DD-RSH-CAM supercell at one k-point, with the atoms held where r²SCAN+rVV10 left them after a search in PBEsol, and corrected for its size", "program": "VASP 6.6.1, with our DFT code for the band gap and the permittivities, and pydefect 0.10.1 for the correction", "known_error": "Four deep acceptors' levels were 0.4 to 1.2 eV deeper than measured."}, "notes": ["Charges from +1 to −1 were calculated, in a supercell of 54 atoms whose images lie 13.7 Å apart. There, at one mean-value k-point, away from Γ, VASP relaxed eleven defect structures with PBEsol, and then, with r²SCAN+rVV10, the best at each charge that the defect held. A relaxation stops, often at its first step in the second functional, once it is predicted to gain under 4 meV more in the first or 8 meV in the second, and that gain is counted. One that runs out of steps may have up to 50 meV left. The size correction (after Kumagai and Oba) uses a static permittivity of 10.3 to 15.3 by axis. Of two sites it is on the one that is lowest at a charge of −1, by 0.08 eV in PBEsol. Its other charges were started only there, and on another site its levels may differ.", "This Li has no valence electron left to give once the defect's charge is −1, so at +1 the further holes are on the host's atoms. Only the nearest neighbours are listed, so longer bonds may be left out.", "The remaining notes are on the crystal's structure and ground state.", "The gap in r²SCAN+rVV10 is typically 20 to 30% too narrow, by our tests.", "With spin–orbit coupling a gap in r²SCAN+rVV10 is usually too narrow, so it needn't be nearer the real one than the gap without."], "caution": "Some of these results are doubtful; see the notes after them.", "structure": {"cell": {"a": 4.589, "c": 19.305}, "sites": [["Sr", "2a", 0, 0, 0], ["Sr", "4e", 0, 0, 0.3433], ["Te", "4e", 0, 0, 0.168], ["S", "2b", 0, 0, 0.5]], "relaxed_in": "r²SCAN+rVV10", "starting_structure": "a calculated one from the Alexandria database"}, "values": {"host_band_gap_eV": 3.03, "stable_charges": [1, -1], "further_charges_may_be_stable": true, "transition_levels": [{"charges": "+1/-1", "above_valence_band_eV": 0.28, "below_conduction_band_eV": 2.75}]}, "ground_state": {"method": "r²SCAN+rVV10", "program": "our DFT code", "energy_above_hull_meV_per_atom": 64, "magnetic_order": "none"}, "notes_on_the_results": {"notes": ["VASP then ran DD-RSH-CAM on three of the defect's structures and on the perfect cell, with the atoms held. Those are the states that were stable in r²SCAN or might become so, and the hybrid hasn't tested any other charge. The valence-band top is the perfect cell's highest level, moved by r²SCAN's step from its k-point to the true top, and the gap of 3.0 eV is DD-RSH-CAM's by our DFT code. These values leave out spin–orbit coupling, which narrows the ground state's gap by 0.26 eV. DD-RSH-CAM's share of exact exchange falls from 100% at short range to 20% at long range, which is the inverse of the crystal's electronic permittivity, and is half way between at 0.4 Å.", "As the Fermi level rises through the gap, the defect's charge goes from +1 to −1. (+1/−1) lies 0.28 eV above the valence-band top and 2.75 eV below the conduction-band bottom. It takes more than one electron at once (negative U), and there the charge 0 lies 0.10 eV higher.", "Counting from the valence-band top, the study from r²SCAN+rVV10's energies, in HSE06's gap of 2.5 eV, has (0/−1) at 0.22 eV. That puts (0/−1) 2.28 eV below HSE06's conduction-band bottom. That study's energy at a charge of 0 isn't plain r²SCAN's, whose self-interaction tends to spread a carrier. The trapped hole's energy is taken from its orbital, as calculated in the same structure without that carrier.", "At a charge of −1, it has 2 S at 2.66 Å and 2 Te at 3.16 Å, where Sr had 2 Te at 3.24 Å and 4 S at 3.24 Å (of which 2 S are now 4.46 Å away), and lies 1.1 Å off the site. At a charge of +1, it has 3 S at 2.55 to 3.40 Å and 2 Te at 3.05 to 3.08 Å, where Sr had 2 Te at 3.24 Å and 4 S at 3.24 Å (of which 1 S is now 3.55 Å away), and 2 S atoms have moved 1.2 Å off their sites, and two S have formed a bond of 2.13 Å.", "No starting structure put a second hole into the first one's distortion, so a state with two may lie lower than any here, which would deepen its level or add one."]}, "run_times": {"this_property": ["Our DFT code, r²SCAN DFPT permittivity and Born charges with their ground state (6 atoms, 72 k-points, further k-points of its own for the field's response): 47 s on 4 vCPUs (Intel Xeon).", "Our DFT code, RPA@r²SCAN dielectric matrix at one q-point with its ground state (6 atoms, 9 k-points, 848 empty bands, 150 eV screening cutoff): 35 s on 16 vCPUs (Intel Xeon).", "Our DFT code, DD-RSH-CAM single point (6 atoms, 75 k-points): 43 s on 16 vCPUs (Intel Xeon).", "Our DFT code, DD-RSH-CAM's screened stand-in single point with band energies (6 atoms, 75 k-points, bands at 3 k-points): 60 s on 16 vCPUs (Intel Xeon).", "Our DFT code, r²SCAN single point, 2 runs (6 atoms): 5 s (75 k-points) and 7 s (243 k-points) on 4 vCPUs (AMD EPYC).", "Our DFT code, r²SCAN single point with band energies, 4 runs (6 atoms): from 5 s (75 k-points, bands at 6 k-points) to 10 s (75 k-points, bands at 50 k-points) on 4 vCPUs, summing to 30 s.", "Our DFT code, HSE06 single point with band energies (6 atoms, 75 k-points, bands at 3 k-points): 66 s on 16 vCPUs (Intel Xeon).", "Our DFT code, r²SCAN DFPT Γ-point phonons, permittivity and Born charges with their ground state (6 atoms, 72 k-points, further k-points of its own for the field's response): 26 s on 16 vCPUs (Intel Xeon).", "pydefect, finite-size charge corrections, 21 runs: 2 to 4 s each on 4 vCPUs (AMD EPYC), summing to 52 s.", "Its runs, timed or not, include those on the perfect crystal, and the semilocal search for the defect's structures."]}}